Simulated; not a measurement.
{"formula": "MnGa5", "space_group": "I4/mcm", "property": "relaxed structure and formation energy", "method": {"name": "r²SCAN", "program": "dft", "known_error": "On magnetic metals in our tests, it missed measured formation enthalpies by 0.08 eV per atom and volumes by 2% on average. Its competing phases and elements may have used one too. Put on one zero, their energies agreed within 0.13 meV per atom in nine of ten, but about one magnetic run in fifty ended in another state."}, "notes": ["A learned potential took the relaxation's first steps, and DFT finished it. No distortion of lower symmetry was looked for, except any that an order of spins or orbitals brings, so the crystal may be unstable against one.", "The hull is built from a list of measured and predicted phases of these elements, in the same method. Most of those were relaxed by a learned potential and then loosely by DFT, which in a few left the potential's cell as it was.", "In our tests the cohesive energies of 22 transition metals missed by 0.4 eV per atom on average, and a compound carries its elements' errors in proportion.", "The states at the Fermi level are averaged over about 0.1 eV.", "A label such as Ga1 counts that element's sites, in the structure's order.", "The formation energy is relative to antiferromagnetic δ-Mn (lower in r²SCAN than its usual form) and α-Ga.", "Our list of phases has no other structure of this formula, so none was compared.", "r²SCAN can give a metal moments that are too large, or that the real one lacks, and can choose the wrong order."], "values": {"formation_energy_eV_per_atom": -0.028, "energy_above_hull_meV_per_atom": 89, "cohesive_energy_eV_per_atom": 2.93, "band_gap_eV": 0.0, "states_at_fermi_level_per_eV_per_atom": 0.45, "unenhanced_sommerfeld_coefficient_mJ_per_K2_per_mol_of_atoms": 1.07, "density_g_per_cm3": 6.62, "volume_Å3_per_atom": 16.87, "magnetic_order": "antiferromagnetic", "kind_of_order_is_decided_in_this_method": true, "net_moment_μB_per_formula_unit": 0.0, "dimensions_of_bonding": 3, "is_polar": false, "nearest_neighbours_Å": {"Mn–Ga": 2.44}, "neighbours": {"Mn": "10 Ga (2 at 2.44 and 8 at 2.65 Å)", "Ga1": "2 Mn at 2.44 Å (180° apart) and 8 Ga at 2.81 Å", "Ga2": "2 Mn at 2.65 Å and 7 Ga at 2.72 to 2.88 Å"}, "lowest_mixture_of_other_formulas": [{"formula": "MnGa4", "space_group": "Im-3m", "share_of_atoms": 0.833, "formation_energy_eV_per_atom": -0.14, "structure_is_from": "the Materials Project"}, {"formula": "Ga", "share_of_atoms": 0.167}], "energy_above_that_mixture_meV_per_atom": 89}, "structure": {"cell": {"a": 6.44, "c": 9.763}, "sites": [["Mn", "4a", 0, 0, 0.25], ["Ga", "4c", 0, 0, 0], ["Ga", "16l", 0.1541, 0.6541, 0.143]], "relaxed_in": "r²SCAN", "before_relaxation": {"source": "a guess, made by putting other elements into another crystal's structure, and relaxing or resizing it with learned potentials", "space_group": "I4/mcm", "cell": {"a": 6.457, "c": 9.637}, "sites": [["Mn", "4a", 0, 0, 0.25], ["Ga", "4c", 0, 0, 0], ["Ga", "16l", 0.1528, 0.6528, 0.145]]}}, "notes_on_the_results": {"notes": ["The relaxed crystal is itself among the listed phases, one built by analogy with a form of NiGa₅."]}, "run_times": {"relaxation_and_ground_state": ["The learned potential PET-OMat, first guess at the structure, which DFT may not use (12 atoms): 9 s on 4 vCPUs (Intel Xeon).", "r²SCAN single point, 4 runs (12 atoms): from 14 s (6×6×6 k-mesh, light settings) to 36 s (6×6×6 k-mesh, spin-polarised, light settings) on 4 vCPUs (AMD EPYC), summing to 94 s.", "r²SCAN single point, 7 runs (spin-polarised): from 14 s (24 atoms, 108 k-points, light settings) to 46 s (24 atoms, 216 k-points) on 16 vCPUs (AMD EPYC), summing to 2.4 min.", "r²SCAN relaxation, 4 runs (spin-polarised): from 13 s (12 atoms, 200 k-points, 7 steps) to 31 s (24 atoms, 108 k-points, 5 steps) on 16 vCPUs (AMD EPYC), summing to 90 s.", "r²SCAN single point with band energies (24 atoms, 216 k-points, bands at 76 k-points, spin-polarised): 49 s on 16 vCPUs (AMD EPYC).", "Together these used 82 vCPU-minutes."]}}